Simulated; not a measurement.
{"formula": "CsK2TaPo4", "space_group": "I-42m", "property": "refractive index and optical absorption", "method": {"name": "r²SCAN+rVV10 by independent particles, moved to HSE06's gap, without excitons, local fields, phonons or spin–orbit coupling", "program": "dft", "known_error": "In our tests on 54 crystals with direct gaps over 1.2 eV, it missed the refractive index measured below the gap by 3% on average, while Abbe numbers were about a quarter too high, and absorption near the edge was often only half the measured."}, "notes": ["If p, d or f levels of Po form a band edge, spin–orbit coupling mixes them, which can brighten a weak or forbidden transition, though not one that parity forbids, and can shrink the spread between polarisations.", "The onsets share the error of HSE06's gap. We have no test against measurement on compounds of Po or At, and in our tests on 56 of Tl, Pb or Bi, HSE06 without spin–orbit coupling missed the measured gap by 0.5 eV on average, and was usually too wide.", "Coordinates of k are in the reciprocal axes of the conventional cell.", "The remaining notes are on the crystal's structure and ground state.", "One compound that might be among its lowest competing phases, Ta₂₁Po₁₃ (structure by analogy, space group P6mm, with 136 atoms in its primitive cell), went uncalculated, so the energy above the hull may be too low.", "Nearly all the compounds of Po from which the hull is built are copies of like elements' compounds, so a missing competing phase is likelier than usual.", "The ground state's two gaps alone don't show whether spin–orbit coupling has inverted the bands.", "Without spin–orbit coupling, the gap in r²SCAN+rVV10 of a compound of Pb, Bi or Po can be far wider than the real one, as it is in PbTe and Bi₂Te₃.", "With spin–orbit coupling a gap in r²SCAN+rVV10 is usually too narrow, unless the bands are inverted, so it needn't be nearer the real one than the gap without."], "caution": "Some of these results are doubtful; see the notes after them.", "structure": {"cell": {"a": 8.61, "c": 9.277}, "sites": [["Cs", "2a", 0, 0, 0], ["K", "4c", 0, 0.5, 0], ["Ta", "2b", 0, 0, 0.5], ["Po", "8i", 0.1818, 0.1818, 0.3312]], "relaxed_in": "r²SCAN+rVV10", "starting_structure": "a guess, made by putting other elements into another crystal's structure, with its cell estimated from like compounds, by learned potentials and a fit to DFT's volumes"}, "values": {"refractive_index_at_long_wavelengths": 2.5, "electronic_permittivity": 6.24, "refractive_index_at_589_nm": 3.01, "refractive_index_at_589_nm_by_polarisation": {"across c": 3.04, "along c": 2.96}, "birefringence_at_long_wavelengths": 0.031, "birefringence_at_589_nm": 0.075, "abbe_number": null, "onset_of_direct_absorption_at_1_per_μm_eV": 1.61, "onset_above_band_gap_eV": 0.05, "onset_of_direct_absorption_at_10_per_μm_eV": 2.16, "direct_absorption_at_589_nm_per_μm": 8.9, "efficiency_of_an_ideal_solar_cell_0.5_μm_thick_by_direct_absorption_percent": 28.8}, "ground_state": {"method": "r²SCAN+rVV10", "program": "dft", "energy_above_hull_meV_per_atom": 22, "magnetic_order": "none"}, "notes_on_the_results": {"notes": ["Every transition is moved up by 0.38 eV, which makes the least direct gap 1.56 eV, as in HSE06. That is also its band gap.", "The transition across r²SCAN+rVV10's least direct gap, at the zone-boundary point k = (0, 0, 1), is weak: its Kane energy 2|p|²/m is 0.83 eV, as a mean over polarisations (0.00 across c and 2.5 along c). The first transition at that point whose mean Kane energy is 1 eV or more lies 0.27 eV higher.", "Some polarisation reaches 1 per μm at 1.56 eV, and at 1.78 eV all of them do, a spread of 0.22 eV. By axis, it is first reached at 1.78 eV across c and 1.56 eV along c.", "Up to 9 eV, the mean ε₂, smoothed by 0.1 eV, has peaks of 7.6 at 3.3 eV, 7.7 at 4.0 eV and 9.3 at 6.1 eV.", "Light of 589 nm lies above the direct gap, so the index there is the real part of a complex one, which we haven't tested and which can change fast with the wavelength. The mean index doesn't rise from 656 nm to 486, where it is 3.01 and 2.85, so it has no Abbe number.", "Sunlight (AM1.5G) offers 27.0 mA/cm² above the band gap of 1.56 eV, of which a film 500 nm thick on a mirror, with no reflection at its front, absorbs 24.9. With only the radiative loss of a perfect absorber with that gap, a film's efficiency would be 28.8%.", "Spin–orbit coupling, which is left out, narrows the least direct gap by 0.44 eV, and may move the onsets by as much. The absorption at 589 nm could then be much stronger. A solar cell's efficiency could be far from this one."]}, "run_times": {"this_property": ["HSE06 single point with band energies (8 atoms, 75 k-points, bands at 2 k-points): 47 s on 16 vCPUs (AMD EPYC).", "r²SCAN+rVV10 single point with independent-particle optics, 2 runs (8 atoms, 75 k-points): 55 s (1 k-point for the optics, 21 empty bands) and 12 min (63 empty bands, k·p interpolation between the k-points) on 4 vCPUs (Intel Xeon).", "Together these used 62 vCPU-minutes."]}}